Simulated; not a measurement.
{"formula": "Y3RuIr2In2Sn", "space_group": "Amm2", "property": "relaxed structure and formation energy", "method": {"name": "r²SCAN", "program": "dft", "known_error": "On alloys and other crystals with few anions or none in our tests, it missed measured formation enthalpies by 0.05 eV per atom and volumes by 1.5% on average. Its competing phases and elements may have used any of our builds. Put on one zero, their energies agreed within 0.13 meV per atom in nine of ten, but about one magnetic run in fifty ended in another state."}, "notes": ["A learned potential took the relaxation's first steps, and DFT finished it. No distortion of lower symmetry was looked for, except any that an order of spins or orbitals brings, so the crystal may be unstable against one.", "The values with spin–orbit coupling rest on a further run, with no atom moved. All the others leave it out.", "The hull is built from a list of measured and predicted phases of these elements, in the same method. Most of those were relaxed by a learned potential and then loosely by DFT, which in a few left the potential's cell as it was.", "In our tests the cohesive energies of 22 transition metals missed by 0.4 eV per atom on average, and a compound carries its elements' errors in proportion.", "The states at the Fermi level are averaged over about 0.1 eV.", "A label such as Y1 counts that element's sites, in the structure's order.", "Our list of phases has no other structure of this formula, so none was compared.", "r²SCAN puts grey tin, the reference for Sn, about 0.1 eV per atom too far below white tin, the metal (against the real difference in Mehl et al., arXiv:2010.07168). So a metal's formation energy can be about 0.1 eV too high for each Sn atom, as our fit to measured intermetallics also finds, with a wide scatter. That changes its energy above the hull only where elemental Sn is a competing phase."], "values": {"formation_energy_eV_per_atom": -0.724, "energy_above_hull_meV_per_atom": 19, "cohesive_energy_eV_per_atom": 5.28, "band_gap_eV": 0.0, "states_at_fermi_level_per_eV_per_atom": 0.67, "unenhanced_sommerfeld_coefficient_mJ_per_K2_per_mol_of_atoms": 1.58, "density_g_per_cm3": 9.6, "volume_Å3_per_atom": 21.14, "magnetic_order": "none", "formation_energy_with_spin_orbit_eV_per_atom": -0.716, "band_gap_with_spin_orbit_eV": 0.0, "states_at_fermi_level_with_spin_orbit_per_eV_per_atom": 0.67, "dimensions_of_bonding": 3, "is_polar": true, "nearest_neighbours_Å": {"Ru–Sn": 2.68, "Ru–In": 2.77, "Ir–Sn": 2.82, "Y–Ir": 2.98}, "neighbours": {"Y1": "4 Ir at 2.99 Å, 1 Ru at 3.16 Å, 2 Sn at 3.17 Å and 4 In at 3.32 Å", "Y2": "4 Ir (2 at 2.98 and 2 at 3.01 Å), 1 Ru at 3.02 Å, 4 In (2 at 3.19 and 2 at 3.32 Å) and 2 Sn at 3.31 Å", "Ru": "2 Sn at 2.68 Å, 4 In at 2.77 Å and 3 Y (2 at 3.02 and 1 at 3.16 Å)", "Ir": "1 Sn at 2.82 Å, 2 In at 2.84 and 2.85 Å and 6 Y (2 at 2.98, 2 at 2.99 and 2 at 3.01 Å)", "In": "2 Ru at 2.77 Å, 2 Ir at 2.84 and 2.85 Å, 6 Y (2 at 3.19 and 4 at 3.32 Å), 1 In at 3.33 Å and 1 Sn at 3.34 Å", "Sn": "2 Ru at 2.68 Å, 2 Ir at 2.82 Å, 6 Y (2 at 3.17 and 4 at 3.31 Å) and 2 In at 3.34 Å"}, "shortest_distances_of_other_pairs_Å": {"Y–Y": 3.89, "Ru–Ru": 3.89, "Ir–Ir": 3.89, "Sn–Sn": 3.89}, "lowest_mixture_of_other_formulas": [{"formula": "YIrIn", "space_group": "P-62m", "share_of_atoms": 0.667, "formation_energy_eV_per_atom": -0.803, "structure_is_by_analogy": true}, {"formula": "YRuSn", "space_group": "P4/nmm", "share_of_atoms": 0.333, "formation_energy_eV_per_atom": -0.623, "structure_is_from": "Alexandria"}], "energy_above_that_mixture_meV_per_atom": 19}, "structure": {"cell": {"a": 3.894, "b": 13.029, "c": 7.501}, "sites": [["Y", "2a", 0, 0, 0], ["Y", "4d", 0, 0.2035, 0.3853], ["Ru", "2a", 0, 0, 0.5781], ["Ir", "4e", 0.5, 0.1661, 0.0923], ["In", "4e", 0.5, 0.1277, 0.7192], ["Sn", "2b", 0.5, 0, 0.3328]], "relaxed_in": "r²SCAN", "before_relaxation": {"source": "a calculated one from the Open Quantum Materials Database", "space_group": "Amm2", "cell": {"a": 3.896, "b": 13.122, "c": 7.564}, "sites": [["Y", "2a", 0, 0, 0], ["Y", "4d", 0, 0.203, 0.3864], ["Ru", "2a", 0, 0, 0.5803], ["Ir", "4e", 0.5, 0.1654, 0.093], ["In", "4e", 0.5, 0.1287, 0.7202], ["Sn", "2b", 0.5, 0, 0.3332]]}}, "notes_on_the_results": {"notes": ["The formation energy is relative to hcp Y (ferromagnetic in r²SCAN, unlike the real metal; the moments lower that metal by about 40 meV per Y atom), hcp Ru, fcc Ir, tetragonal In and grey Sn.", "No lower state came from starting with parallel or opposed spins."]}, "run_times": {"relaxation_and_ground_state": ["The learned potential PET-MAD, first guess at the structure, which DFT may not use (9 atoms): 13 s on 4 vCPUs (AMD EPYC).", "r²SCAN single point, 9 runs (9 atoms): from 13 s (168 k-points, light settings) to 27 s (480 k-points) on 4 vCPUs (AMD EPYC), summing to 3.0 min.", "r²SCAN single point, 5 runs (18 atoms, spin-polarised, light settings): from 20 s (96 k-points) to 40 s (144 k-points) on 16 vCPUs (AMD EPYC), summing to 2.2 min.", "r²SCAN relaxation (9 atoms, 224 k-points, 6 steps): 20 s on 16 vCPUs (AMD EPYC).", "r²SCAN single point with band energies (9 atoms, 240 k-points, bands at 202 k-points): 18 s on 16 vCPUs (Intel Xeon).", "r²SCAN single point with density of states (9 atoms, 128 k-points, 1,024-point k-mesh for the density of states): 11 s on 16 vCPUs (AMD EPYC).", "r²SCAN+SOC single point with density of states (9 atoms, 128 k-points, 1,024-point k-mesh for the density of states): 42 s on 16 vCPUs (AMD EPYC).", "Together these used 73 vCPU-minutes."]}}